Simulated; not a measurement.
{"formula": "NaAlP2S6", "space_group": "Fdd2", "property": "Seebeck coefficient against doping and temperature", "of": {"carriers": "holes"}, "method": {"name": "Boltzmann equation at a constant relaxation time, on r²SCAN's bands with spin–orbit coupling", "program": "The DFT code and BoltzTraP2 26.3.1", "known_error": "In our only tests with gaps over 1 eV in r²SCAN, on three oxides and TiCoSb, whose gaps reach 2.2 eV, it fell short of all 14 measured coefficients, typically by a third. Our checks add no k-points between the lines that a note describes, so a value can occasionally be off by several times what they show, above all where many bands cross near an edge, as in a supercell."}, "notes": ["Each mass is that of one parabolic band with as many holes and the same conductivity or Seebeck coefficient.", "The values without an axis are for grains of all orientations side by side.", "While one sign of carrier conducts, the coefficient depends on how the relaxation time changes with energy, and not on its length. The second set of values has scattering in proportion to the density of states, which in doped crystals missed measurements by more, nearly always falling short, and sometimes had the wrong sign.", "Doping only moves the Fermi level in the static crystal's bands, which is crude at 10²¹ per cm³. Phonon drag and polarons are left out, and whether the crystal can be so doped or so heated isn't calculated.", "The remaining notes are on the crystal's structure and ground state.", "The gap in r²SCAN is typically 20 to 30% too narrow, by our tests."], "caution": "Some of these results are doubtful; see the notes after them.", "structure": {"cell": {"a": 8.198, "b": 11.026, "c": 20.862}, "sites": [["Na", "8a", 0, 0, 0], ["Al", "8a", 0, 0, 0.3361], ["P", "16b", 0.1102, 0.4409, 0.6758], ["S", "16b", 0.0038, 0.2786, 0.8487], ["S", "16b", 0.03, 0.2392, 0.5099], ["S", "16b", 0.034, 0.267, 0.668]], "relaxed_in": "r²SCAN", "starting_structure": "a calculated one from the Materials Project"}, "values": {"net_doping_per_cm3": [1e+18, 1e+19, 1e+20, 1e+21], "seebeck_coefficient_microvolt_per_K": {"300 K": [736, 538, 340, 146], "600 K": [778, 579, 380, 178], "900 K": [800, 602, 403, 202]}, "seebeck_coefficient_with_scattering_by_density_of_states_microvolt_per_K": {"300 K": [725, 527, 333, 166], "600 K": [786, 588, 389, 188], "900 K": [801, 602, 404, 200]}, "seebeck_coefficient_by_axis_microvolt_per_K": {"a": {"300 K": [738, 540, 342, 149], "600 K": [781, 583, 384, 182], "900 K": [805, 606, 408, 207]}, "b": {"300 K": [752, 553, 356, 160], "600 K": [789, 590, 392, 188], "900 K": [807, 609, 410, 208]}, "c": {"300 K": [728, 529, 332, 136], "600 K": [769, 571, 372, 170], "900 K": [793, 594, 396, 195]}}, "conductivity_over_relaxation_time_1e18_per_ohm_m_s": {"300 K": [0.0075, 0.075, 0.74, 6.7], "600 K": [0.0058, 0.058, 0.58, 5.4], "900 K": [0.0047, 0.047, 0.47, 4.3]}, "conductivity_over_relaxation_time_by_axis_1e18_per_ohm_m_s": {"a": {"300 K": [0.0045, 0.045, 0.44, 4.0], "600 K": [0.0036, 0.036, 0.35, 3.3], "900 K": [0.0029, 0.029, 0.29, 2.7]}, "b": {"300 K": [0.0061, 0.061, 0.61, 5.8], "600 K": [0.0053, 0.053, 0.53, 5.1], "900 K": [0.0045, 0.045, 0.44, 4.2]}, "c": {"300 K": [0.012, 0.12, 1.2, 10], "600 K": [0.0086, 0.086, 0.85, 7.7], "900 K": [0.0067, 0.067, 0.66, 6.1]}}, "fermi_level_below_the_valence_band_top_eV": {"300 K": [-0.16, -0.1, -0.04, 0.03], "600 K": [-0.38, -0.26, -0.14, 0.0], "900 K": [-0.6, -0.42, -0.24, -0.05]}, "conductivity_mass_in_electron_masses": {"300 K": [3.7, 3.7, 3.8, 4.2], "600 K": [4.8, 4.8, 4.9, 5.2], "900 K": [6.0, 6.0, 6.0, 6.5]}, "seebeck_mass_in_electron_masses": {"300 K": [6.6, 6.6, 6.5, 5.8], "600 K": [4.5, 4.5, 4.5, 4.0], "900 K": [3.6, 3.6, 3.5, 3.2]}, "highest_power_factor_over_relaxation_time_1e10_W_per_m_K2_s": {"300 K": 15, "600 K": 17, "900 K": 18}, "doping_at_that_power_factor_per_cm3": {"300 K": 7e+20, "600 K": 9e+20, "900 K": 1e+21}, "seebeck_coefficient_at_that_power_factor_microvolt_per_K": {"300 K": 181, "600 K": 192, "900 K": 202}, "gap_of_these_bands_eV": 3.05}, "ground_state": {"method": "r²SCAN", "program": "dft", "energy_above_hull_meV_per_atom": 0, "magnetic_order": "none"}, "notes_on_the_results": {"notes": ["The bands have a gap of 3.05 eV, against a gap of 3.06 eV without spin–orbit coupling.", "Within 0.3 eV of their top, the valence bands have maxima at a point near k = (0.43, 0.3, 0) (2 valleys), at the zone-boundary point k = (0, 1, 0) (one valley, 0.05 eV lower), at a point near k = (0, 0.53, 0) (2 valleys, 0.19 eV lower), at a point near k = (0.77, 0.13, 0) (2 valleys, in one spin–orbit branch, 0.20 eV lower) and further off at other points. Here k is in the reciprocal axes of the conventional cell. Valleys with a barrier of under 15 meV between them count as one. Where the coupling parts the spins, a valley that is named for a point may lie beside it. Where two bands cross, the interpolation can make the crossing look like a valley.", "The sums count the calculated bands' states within 1.2 eV of the band edges, with BoltzTraP2's limit on the Fermi function's argument (fd._FD_XMAX) set to 60. For the second set, our script finds the mean squared velocity at each energy in bins of 0.005 meV, on up to eight randomly shifted k-meshes.", "BoltzTraP2 interpolated the bands from 788 k-points that symmetry leaves distinct, and misses further points near the edges by about 1 meV. The crystal's lattice planes lie up to 10.4 Å apart, so each k-point near a band edge was put on a line of 16 across the zone, at right angles to those planes. As a check, the sums were repeated with lines of half as many, and with a Fourier series that is smoother from one line to the next, each time with other random shifts. That changes the given tables of Seebeck coefficients and conductivities by 1% or less, with a coefficient's size taken as at least 86 μV/K and at most 500.", "The highest power factor is sought among the dopings of 10¹⁷ to 10²¹ per cm³ that give the coefficient the carriers' own sign, and leave the Fermi level within 0.5 eV of the gap. At 900 K it is still rising at one of those limits."]}, "run_times": {"this_property": ["r²SCAN+SOC single point with band energies, 3 runs (20 atoms, 24 k-points): from 32 s (bands at 26 k-points) to 2.0 min (bands at 128 k-points) on 16 vCPUs (AMD EPYC), summing to 3.2 min.", "r²SCAN+SOC single point with band energies, 3 runs (20 atoms, 24 k-points): from 2.5 min to 6.8 min (both of those: bands at 211 k-points) on 16 vCPUs (Intel Xeon), summing to 15 min.", "BoltzTraP2, band interpolation and Boltzmann transport, 3 runs (20 atoms, 36 bands): from 30 s to 39 s (both of those: 788 irreducible k-points) on 4 vCPUs (AMD EPYC), summing to 1.8 min.", "BoltzTraP2, band interpolation and search for valleys (20 atoms, 36 bands, 162 irreducible k-points): 2 s on 4 vCPUs (AMD EPYC).", "Together these used 5.1 vCPU-hours."]}}